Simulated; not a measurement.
{"formula": "CsCrO3Cl", "space_group": "Pnma", "property": "band gap under pressure", "method": {"name": "r²SCAN, from cells of slightly less and more volume with the shape and atoms relaxed, at 0 K", "program": "dft", "known_error": "In our tests of r²SCAN on nine mostly stiff crystals without moments, the gap's dE/d ln V was on average 1.0 eV from the measured one and its dE/dP 7 meV per GPa, though a soft crystal's error per GPa can be many times that."}, "notes": ["The remaining notes are on the crystal's structure and ground state.", "In a chromate or an alkali metal's vanadate, the gap in r²SCAN can be too wide, as four were by 15 to 23% in our tests."], "caution": "Some of these results are doubtful; see the notes after them.", "structure": {"cell": {"a": 9.88, "b": 6.018, "c": 8.779}, "sites": [["Cs", "4c", 0.2086, 0.25, 0.1171], ["Cr", "4c", 0.0166, 0.25, 0.7363], ["Cl", "4c", 0.1084, 0.25, 0.5101], ["O", "4c", 0.3558, 0.25, 0.7834], ["O", "8d", 0.0643, 0.0312, 0.8249]], "relaxed_in": "r²SCAN", "starting_structure": "a calculated one from the Materials Project"}, "values": {"gap_slope_with_pressure_meV_per_GPa": -29.9, "gap_slope_with_log_volume_eV": 0.42, "least_direct_gap_slope_with_log_volume_eV": 0.49, "hydrostatic_bulk_modulus_GPa": 14.1}, "ground_state": {"method": "r²SCAN", "program": "dft", "energy_above_hull_meV_per_atom": 0, "band_gap_eV": 3.12, "magnetic_order": "none"}, "notes_on_the_results": {"notes": ["With 2% less and more volume (steps of 0.02 in ln V), and the shape and atoms relaxed, the pressure changes by +0.30 and −0.26 GPa, which is a bulk modulus of 14.1 GPa. Each 1% of volume changes a by 0.32%, b by 0.34% and c by 0.34%.", "The r²SCAN gap changes by −8 meV when squeezed and by +9 meV when stretched, so dE/d ln V is 0.42 eV and dE/dP is −29.9 meV per GPa.", "The least direct gap changes by −10 meV when squeezed and by +10 meV when stretched, so its dE/d ln V is 0.49 eV and its dE/dP is −34.7 meV per GPa.", "A slope of under 1 eV in the volume is within the method's error, so even its sign is unsure."]}, "run_times": {"this_property": ["r²SCAN relaxation in a fixed cell, 8 runs (24 atoms, 72 k-points): from 11 s (1 step) to 27 s (5 steps) on 16 vCPUs (AMD EPYC), summing to 2.6 min.", "r²SCAN single point with band energies, 3 runs (24 atoms, 24 k-points, bands at 52 k-points): 12 to 16 s each on 16 vCPUs (AMD EPYC), summing to 43 s.", "Together these used 53 vCPU-minutes."]}}